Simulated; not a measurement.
{"formula": "C22H17N", "space_group": "C2", "property": "Bader charges", "method": {"name": "r²SCAN+rVV10, with Bader's analysis of the density", "program": "our DFT code", "known_error": "In our tests on over 100 crystals, our DFT code's and VASP's mean charges of an element differed by 0.01 e in the median, and by about 0.3 e at most, in perchlorates, where our DFT code's match a calculation with all the electrons."}, "notes": ["Sites are numbered by element in the order of the structure's list, and are given only where an element's atoms differ by 0.05 e or more.", "A Bader charge is not an oxidation state: in a salt it's usually smaller, and in an alloy it also counts how the atoms share the space.", "Our own script averages the atoms' charges, and gives any maximum of the density on a bond between two like atoms of a non-metal or metalloid to those atoms.", "The remaining notes are on the crystal's structure and ground state.", "In a crystal of molecules, the gap in r²SCAN+rVV10 was typically 35 to 45% narrower than by G₀W₀ in our tests."], "values": {"mean_charges_e": {"C": 0.02, "H": 0.06, "N": -1.34}, "charges_of_unlike_sites_e": {"C1": -0.04, "C2": 0.34, "C3": -0.03, "C4": -0.03, "C5": -0.05, "C6": 0.38, "C7": 0.0, "C8": -0.05, "C9": -0.04, "C10": -0.05, "C11": -0.04, "C12": -0.04}, "mean_basin_volumes_Å3": {"C": 11.1, "H": 6.6, "N": 10.6}}, "structure": {"cell": {"a": 10.954, "b": 11.645, "c": 5.832, "beta": 93.58}, "sites": [["C", "2a", 0, 0, 0], ["C", "2a", 0, 0.2375, 0], ["C", "4c", 0.0432, 0.0594, 0.1955], ["C", "4c", 0.0434, 0.1788, 0.1962], ["C", "4c", 0.0449, 0.5417, 0.9187], ["C", "4c", 0.0721, 0.4284, 0.8698], ["C", "4c", 0.1619, 0.3864, 0.7157], ["C", "4c", 0.1604, 0.8221, 0.5861], ["C", "4c", 0.1748, 0.4459, 0.5097], ["C", "4c", 0.1724, 0.7617, 0.3826], ["C", "4c", 0.2397, 0.293, 0.7674], ["C", "4c", 0.2374, 0.9145, 0.6398], ["H", "2a", 0, 0.9069, 0], ["H", "4c", 0.0774, 0.0129, 0.347], ["H", "4c", 0.0779, 0.2266, 0.3461], ["H", "4c", 0.0896, 0.6149, 0.8472], ["H", "4c", 0.0903, 0.7986, 0.7005], ["H", "4c", 0.1137, 0.5165, 0.4658], ["H", "4c", 0.1122, 0.6902, 0.3374], ["H", "4c", 0.2329, 0.2462, 0.9267], ["H", "4c", 0.229, 0.9623, 0.7975], ["N", "2a", 0, 0.36, 0]], "relaxed_in": "r²SCAN+rVV10", "starting_structure": "a measured one from the Crystallography Open Database"}, "ground_state": {"method": "r²SCAN+rVV10", "program": "our DFT code", "energy_above_hull_meV_per_atom": 170, "magnetic_order": "none"}, "run_times": {"this_property": ["Our DFT code, r²SCAN+rVV10 single point with Bader charges (40 atoms, 120 k-points): 18 s on 16 vCPUs (AMD EPYC)."]}}